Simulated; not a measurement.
{"material": "amorphous Ti₀.₉Dy₀.₁O₁.₉₅ on GaN", "family": "amorphous insulators on GaN and silicon carbide", "design": {"channel": "GaN", "host": "Ti", "guest": "Dy", "share": 0.1, "nitrogen": 0}, "what": "one periodic stack of amorphous Ti₀.₉Dy₀.₁O₁.₉₅ and GaN(0001), with two interfaces", "formula": "Dy4Ga120Ti33H18N120O81", "method": "Quenched from the melt with the learned potential PET-MAD, and partly relaxed in r²SCAN (our DFT code) with the channel's inner planes held. The barriers use this stack's line-up, HSE06 edges for the channel, and dielectric-dependent PBE0 edges for the vibrating glass. The channel is two mirrored halves, whose backs are capped with hydrogen and face each other across a gap.", "check_against_measurements": {"summary": "Barriers for holes were compared with 18 photoemission values from three groups, mostly of simple oxides on GaN. A change of insulator within one group's values was 0.63 eV off, against 1.03 eV for predicting no change, but among the metal oxides alone it was hardly better than predicting no change. Barriers for electrons failed the same check (1.6 eV off, no better than no change), and oxynitrides, the interface's own dipole and the other properties are unchecked.", "properties": {"barrier for holes": {"bar": "missed, with an error in a change of 0.63 eV, where 0.5 was allowed and predicting no change gives 1.03", "least_change_taken_as_resolved": "0.65 eV"}}, "failed": {"barrier for electrons": "an error in a change of 1.63 eV, against a bar of 0.50 and 1.60 for predicting no change"}}, "known_limit": "Against 12 measured cases on GaN and SiC, ten of this method's conduction edges were within about 0.8 eV, as often high as low. MgO's was about 3 eV too low, and that of an oxide of Al and Ti 1.5 eV too high. So a change in the barrier for electrons between insulators was no better than predicting none. Where our DFT code holds a lanthanide's 4f shell in the core, it uses pslibrary's PAW files with an added f projector. That projector was set by agreement with VASP, so a repeat in VASP isn't wholly independent.", "caveats": ["The learned potential treated Dy as Y. DFT has Dy with its 4f shell in the core, so the edges leave out any 4f levels.", "By our own rule, a cell is partly crystallised if its cations' strongest Bragg peak is over half a perfect crystal's. Glassy ones have 0.15 to 0.4 of it, and some lie between.", "The hybrid's gaps of these glasses can miss those of real films by about 2 eV either way. Silica's is 9.9 eV against a measured 8.9 (Afanas'ev and Stesmans, 2000), and MgO's barriers on GaN are 2.3 eV for holes and 0.1 for electrons, against a measured 1.2 and 2.8 (Supardan and colleagues, 2019)."], "against_photoemission": "This very pair wasn't compared. In the check's TiO₂ on GaN, the insulator's conduction edge over the channel's valence edge is 0.53 eV above one group's measured value, and the barrier for holes is 0.34 eV above one group's measured value. This design may miss by another amount.", "quench_ps": 14.4, "partly_crystallised": false, "strongest_bragg_peak_of_the_cations": 0.248, "barriers_ev": {"electrons": 0.684, "holes": 0.714}, "r2scan_gap_at_one_k_point_ev": 2.385, "largest_force_left_ev_angstrom": 0.062, "structure_from_learned_potential": {"lattice_angstrom": [[9.567, 5.524, 0.0], [-9.567, 5.524, 0.0], [0.0, 0.0, 45.411]], "sites_fractional": [["Ga", 0.0045, 0.5016, 0.6167], ["Ga", 0.1612, 0.8312, 0.6155], ["Ga", 0.9986, 0.0057, 0.6188], ["Ga", 0.1717, 0.3399, 0.62], ["Ga", 0.3343, 0.6702, 0.617], ["Ga", 0.3319, 0.1709, 0.6185], ["Ga", 0.5028, 0.5024, 0.6196], ["Ga", 0.6669, 0.8343, 0.614], ["Ga", 0.4995, 0.0005, 0.6148], ["Ga", 0.659, 0.3249, 0.6198], ["Ga", 0.8345, 0.6703, 0.6188], ["Ga", 0.8333, 0.1711, 0.6176], ["N", 0.1684, 0.668, 0.6023], ["N", 0.3295, 0.0021, 0.6047], ["N", 0.1662, 0.1715, 0.6045], ["N", 0.3377, 0.504, 0.6044], ["N", 0.4984, 0.833, 0.6019], ["N", 0.4996, 0.3353, 0.6043], ["N", 0.6671, 0.6651, 0.6034], ["N", 0.8328, 0.0042, 0.6036], ["N", 0.6659, 0.167, 0.6024], ["N", 0.8311, 0.4976, 0.6064], ["N", 0.9964, 0.8384, 0.6034], ["N", 0.0049, 0.3344, 0.6036], ["Ga", 0.1671, 0.6665, 0.5599], ["Ga", 0.3325, 0.0008, 0.5607], ["Ga", 0.1666, 0.1677, 0.5613], ["Ga", 0.334, 0.5001, 0.5612], ["Ga", 0.4992, 0.8327, 0.5596], ["Ga", 0.5004, 0.334, 0.5612], ["Ga", 0.6663, 0.6652, 0.5606], ["Ga", 0.8342, 0.0015, 0.5605], ["Ga", 0.6673, 0.1675, 0.5602], ["Ga", 0.8326, 0.4993, 0.5618], ["Ga", 0.9985, 0.8342, 0.5606], ["Ga", 0.0014, 0.3332, 0.5608], ["N", 0.0, 0.5, 0.5466], ["N", 0.1667, 0.8333, 0.5466], ["N", 0.0, 0.0, 0.5466], ["N", 0.1667, 0.3333, 0.5466], ["N", 0.3333, 0.6667, 0.5466], ["N", 0.3333, 0.1667, 0.5466], ["N", 0.5, 0.5, 0.5466], ["N", 0.6667, 0.8333, 0.5466], ["N", 0.5, 0.0, 0.5466], ["N", 0.6667, 0.3333, 0.5466], ["N", 0.8333, 0.6667, 0.5466], ["N", 0.8333, 0.1667, 0.5466], ["Ga", 0.0, 0.5, 0.5035], ["Ga", 0.1667, 0.8333, 0.5035], ["Ga", 0.0, 0.0, 0.5035], ["Ga", 0.1667, 0.3333, 0.5035], ["Ga", 0.3333, 0.6667, 0.5035], ["Ga", 0.3333, 0.1667, 0.5035], ["Ga", 0.5, 0.5, 0.5035], ["Ga", 0.6667, 0.8333, 0.5035], ["Ga", 0.5, 0.0, 0.5035], ["Ga", 0.6667, 0.3333, 0.5035], ["Ga", 0.8333, 0.6667, 0.5035], ["Ga", 0.8333, 0.1667, 0.5035], ["N", 0.1667, 0.6667, 0.4894], ["N", 0.3333, 1.0, 0.4894], ["N", 0.1667, 0.1667, 0.4894], ["N", 0.3333, 0.5, 0.4894], ["N", 0.5, 0.8333, 0.4894], ["N", 0.5, 0.3333, 0.4894], ["N", 0.6667, 0.6667, 0.4894], ["N", 0.8333, 1.0, 0.4894], ["N", 0.6667, 0.1667, 0.4894], ["N", 0.8333, 0.5, 0.4894], ["N", 0.0, 0.8333, 0.4894], ["N", 1.0, 0.3333, 0.4894], ["Ga", 0.1667, 0.6667, 0.4463], ["Ga", 0.3333, 1.0, 0.4463], ["Ga", 0.1667, 0.1667, 0.4463], ["Ga", 0.3333, 0.5, 0.4463], ["Ga", 0.5, 0.8333, 0.4463], ["Ga", 0.5, 0.3333, 0.4463], ["Ga", 0.6667, 0.6667, 0.4463], ["Ga", 0.8333, 1.0, 0.4463], ["Ga", 0.6667, 0.1667, 0.4463], ["Ga", 0.8333, 0.5, 0.4463], ["Ga", 0.0, 0.8333, 0.4463], ["Ga", 1.0, 0.3333, 0.4463], ["N", 0.0, 0.5, 0.4322], ["N", 0.1667, 0.8333, 0.4322], ["N", 0.0, 0.0, 0.4322], ["N", 0.1667, 0.3333, 0.4322], ["N", 0.3333, 0.6667, 0.4322], ["N", 0.3333, 0.1667, 0.4322], ["N", 0.5, 0.5, 0.4322], ["N", 0.6667, 0.8333, 0.4322], ["N", 0.5, 0.0, 0.4322], ["N", 0.6667, 0.3333, 0.4322], ["N", 0.8333, 0.6667, 0.4322], ["N", 0.8333, 0.1667, 0.4322], ["Ga", 0.0, 0.5, 0.3891], ["Ga", 0.1667, 0.8333, 0.3891], ["Ga", 0.0, 0.0, 0.3891], ["Ga", 0.1667, 0.3333, 0.3891], ["Ga", 0.3333, 0.6667, 0.3891], ["Ga", 0.3333, 0.1667, 0.3891], ["Ga", 0.5, 0.5, 0.3891], ["Ga", 0.6667, 0.8333, 0.3891], ["Ga", 0.5, 0.0, 0.3891], ["Ga", 0.6667, 0.3333, 0.3891], ["Ga", 0.8333, 0.6667, 0.3891], ["Ga", 0.8333, 0.1667, 0.3891], ["N", 0.1667, 0.6667, 0.375], ["N", 0.3333, 1.0, 0.375], ["N", 0.1667, 0.1667, 0.375], ["N", 0.3333, 0.5, 0.375], ["N", 0.5, 0.8333, 0.375], ["N", 0.5, 0.3333, 0.375], ["N", 0.6667, 0.6667, 0.375], ["N", 0.8333, 1.0, 0.375], ["N", 0.6667, 0.1667, 0.375], ["N", 0.8333, 0.5, 0.375], ["N", 0.0, 0.8333, 0.375], ["N", 1.0, 0.3333, 0.375], ["H", 0.3333, 1.0, 0.3525], ["H", 0.1667, 0.1667, 0.3525], ["H", 0.3333, 0.5, 0.3525], ["H", 0.5, 0.8333, 0.3525], ["H", 0.6667, 0.6667, 0.3525], ["H", 0.6667, 0.1667, 0.3525], ["H", 0.8333, 0.5, 0.3525], ["H", 0.0, 0.8333, 0.3525], ["H", 1.0, 0.3333, 0.3525], ["Ga", 0.9918, 0.4951, 0.9983], ["Ga", 0.1637, 0.8316, 0.0013], ["Ga", 0.9996, 0.0024, 0.0008], ["Ga", 0.1668, 0.3409, 0.9976], ["Ga", 0.3341, 0.6677, 0.0001], ["Ga", 0.3329, 0.1671, 0.0002], ["Ga", 0.5011, 0.5036, 0.9988], ["Ga", 0.6656, 0.8343, 0.0019], ["Ga", 0.4999, 0.9996, 0.0026], ["Ga", 0.6649, 0.3342, 0.001], ["Ga", 0.832, 0.6696, 0.9997], ["Ga", 0.8336, 0.1691, 0.9998], ["N", 0.1611, 0.6622, 0.013], ["N", 0.3313, 0.9992, 0.0147], ["N", 0.1686, 0.1736, 0.0131], ["N", 0.3343, 0.5023, 0.0137], ["N", 0.4987, 0.8335, 0.0155], ["N", 0.4974, 0.3344, 0.0137], ["N", 0.6658, 0.6684, 0.0152], ["N", 0.8339, 0.0028, 0.0143], ["N", 0.6672, 0.1682, 0.015], ["N", 0.8303, 0.5017, 0.0139], ["N", 1.0, 0.8351, 0.0146], ["N", 0.9988, 0.3338, 0.0138], ["Ga", 0.1656, 0.6652, 0.0566], ["Ga", 0.3329, 1.0, 0.0575], ["Ga", 0.1673, 0.1686, 0.0565], ["Ga", 0.3337, 0.5, 0.0565], ["Ga", 0.4998, 0.8328, 0.0578], ["Ga", 0.4996, 0.3338, 0.0569], ["Ga", 0.6665, 0.6664, 0.0573], ["Ga", 0.8335, 0.0007, 0.0572], ["Ga", 0.6675, 0.1673, 0.0575], ["Ga", 0.8334, 0.5007, 0.0569], ["Ga", 0.9996, 0.8333, 0.0573], ["Ga", 0.0002, 0.3335, 0.0566], ["N", 0.0, 0.5, 0.0713], ["N", 0.1667, 0.8333, 0.0713], ["N", 0.0, 0.0, 0.0713], ["N", 0.1667, 0.3333, 0.0713], ["N", 0.3333, 0.6667, 0.0713], ["N", 0.3333, 0.1667, 0.0713], ["N", 0.5, 0.5, 0.0713], ["N", 0.6667, 0.8333, 0.0713], ["N", 0.5, 0.0, 0.0713], ["N", 0.6667, 0.3333, 0.0713], ["N", 0.8333, 0.6667, 0.0713], ["N", 0.8333, 0.1667, 0.0713], ["Ga", 0.0, 0.5, 0.1144], ["Ga", 0.1667, 0.8333, 0.1144], ["Ga", 0.0, 0.0, 0.1144], ["Ga", 0.1667, 0.3333, 0.1144], ["Ga", 0.3333, 0.6667, 0.1144], ["Ga", 0.3333, 0.1667, 0.1144], ["Ga", 0.5, 0.5, 0.1144], ["Ga", 0.6667, 0.8333, 0.1144], ["Ga", 0.5, 0.0, 0.1144], ["Ga", 0.6667, 0.3333, 0.1144], ["Ga", 0.8333, 0.6667, 0.1144], ["Ga", 0.8333, 0.1667, 0.1144], ["N", 0.1667, 0.6667, 0.1285], ["N", 0.3333, 1.0, 0.1285], ["N", 0.1667, 0.1667, 0.1285], ["N", 0.3333, 0.5, 0.1285], ["N", 0.5, 0.8333, 0.1285], ["N", 0.5, 0.3333, 0.1285], ["N", 0.6667, 0.6667, 0.1285], ["N", 0.8333, 1.0, 0.1285], ["N", 0.6667, 0.1667, 0.1285], ["N", 0.8333, 0.5, 0.1285], ["N", 0.0, 0.8333, 0.1285], ["N", 1.0, 0.3333, 0.1285], ["Ga", 0.1667, 0.6667, 0.1716], ["Ga", 0.3333, 1.0, 0.1716], ["Ga", 0.1667, 0.1667, 0.1716], ["Ga", 0.3333, 0.5, 0.1716], ["Ga", 0.5, 0.8333, 0.1716], ["Ga", 0.5, 0.3333, 0.1716], ["Ga", 0.6667, 0.6667, 0.1716], ["Ga", 0.8333, 1.0, 0.1716], ["Ga", 0.6667, 0.1667, 0.1716], ["Ga", 0.8333, 0.5, 0.1716], ["Ga", 0.0, 0.8333, 0.1716], ["Ga", 1.0, 0.3333, 0.1716], ["N", 0.0, 0.5, 0.1857], ["N", 0.1667, 0.8333, 0.1857], ["N", 0.0, 0.0, 0.1857], ["N", 0.1667, 0.3333, 0.1857], ["N", 0.3333, 0.6667, 0.1857], ["N", 0.3333, 0.1667, 0.1857], ["N", 0.5, 0.5, 0.1857], ["N", 0.6667, 0.8333, 0.1857], ["N", 0.5, 0.0, 0.1857], ["N", 0.6667, 0.3333, 0.1857], ["N", 0.8333, 0.6667, 0.1857], ["N", 0.8333, 0.1667, 0.1857], ["Ga", 0.0, 0.5, 0.2288], ["Ga", 0.1667, 0.8333, 0.2288], ["Ga", 0.0, 0.0, 0.2288], ["Ga", 0.1667, 0.3333, 0.2288], ["Ga", 0.3333, 0.6667, 0.2288], ["Ga", 0.3333, 0.1667, 0.2288], ["Ga", 0.5, 0.5, 0.2288], ["Ga", 0.6667, 0.8333, 0.2288], ["Ga", 0.5, 0.0, 0.2288], ["Ga", 0.6667, 0.3333, 0.2288], ["Ga", 0.8333, 0.6667, 0.2288], ["Ga", 0.8333, 0.1667, 0.2288], ["N", 0.1667, 0.6667, 0.2429], ["N", 0.3333, 1.0, 0.2429], ["N", 0.1667, 0.1667, 0.2429], ["N", 0.3333, 0.5, 0.2429], ["N", 0.5, 0.8333, 0.2429], ["N", 0.5, 0.3333, 0.2429], ["N", 0.6667, 0.6667, 0.2429], ["N", 0.8333, 1.0, 0.2429], ["N", 0.6667, 0.1667, 0.2429], ["N", 0.8333, 0.5, 0.2429], ["N", 0.0, 0.8333, 0.2429], ["N", 1.0, 0.3333, 0.2429], ["H", 0.3333, 1.0, 0.2653], ["H", 0.1667, 0.1667, 0.2653], ["H", 0.3333, 0.5, 0.2653], ["H", 0.5, 0.8333, 0.2653], ["H", 0.6667, 0.6667, 0.2653], ["H", 0.6667, 0.1667, 0.2653], ["H", 0.8333, 0.5, 0.2653], ["H", 0.0, 0.8333, 0.2653], ["H", 1.0, 0.3333, 0.2653], ["O", 0.6162, 0.3989, 0.7807], ["O", 0.6523, 0.1506, 0.9179], ["O", 0.1369, 0.9975, 0.9045], ["Ti", 0.2782, 0.9223, 0.8188], ["Dy", 0.5216, 0.5275, 0.8049], ["Ti", 0.1274, 0.041, 0.864], ["O", 0.5138, 0.5003, 0.6617], ["O", 0.4504, 0.6735, 0.787], ["Ti", 0.5813, 0.229, 0.79], ["O", 0.0333, 0.4918, 0.6568], ["O", 0.3992, 0.7977, 0.744], ["O", 0.1462, 0.1159, 0.8202], ["Ti", 0.4864, 0.6934, 0.7439], ["Ti", 0.4891, 0.8018, 0.8152], ["O", 0.0268, 0.0147, 0.9608], ["O", 0.0459, 0.351, 0.8147], ["O", 0.6048, 0.2594, 0.6581], ["Ti", 0.6815, 0.0986, 0.8347], ["O", 0.0361, 0.145, 0.7755], ["O", 0.1702, 0.3897, 0.9588], ["O", 0.4619, 0.2099, 0.9024], ["O", 0.4756, 0.5192, 0.7523], ["O", 0.0952, 0.7678, 0.6527], ["O", 0.7981, 0.0663, 0.8506], ["Ti", 0.6095, 0.3482, 0.8814], ["O", 0.1987, 0.381, 0.7638], ["O", 0.3346, 0.136, 0.9586], ["Dy", 0.737, 0.8465, 0.8706], ["Ti", 0.5196, 0.8293, 0.6765], ["Ti", 0.8771, 0.3491, 0.683], ["O", 0.4598, 0.3332, 0.7149], ["O", 0.8234, 0.6804, 0.6599], ["O", 0.1782, 0.819, 0.7509], ["Ti", 0.3381, 0.4045, 0.8694], ["O", 0.2763, 0.9887, 0.8574], ["O", 0.8196, 0.163, 0.9587], ["Ti", 0.2771, 0.7851, 0.9367], ["Ti", 0.782, 0.7379, 0.7543], ["Ti", 0.9684, 0.9964, 0.6963], ["O", 0.4124, 0.0816, 0.8036], ["O", 0.6402, 0.3011, 0.9605], ["O", 0.7043, 0.95, 0.9072], ["Ti", 0.9417, 0.395, 0.7939], ["O", 0.6218, 0.9774, 0.8004], ["Dy", 0.7112, 0.0572, 0.7459], ["O", 0.0724, 0.8944, 0.7023], ["O", 0.9198, 0.1018, 0.7221], ["O", 0.5638, 0.7245, 0.8389], ["O", 0.2067, 0.2289, 0.8736], ["O", 0.2881, 0.481, 0.8989], ["O", 0.3193, 0.1987, 0.6588], ["O", 0.1683, 0.8431, 0.9591], ["O", 0.1393, 0.6752, 0.702], ["Ti", 0.6699, 0.669, 0.6833], ["O", 0.6835, 0.6854, 0.9045], ["O", 0.5074, 0.0015, 0.9614], ["O", 0.3479, 0.3075, 0.7881], ["Ti", 0.6762, 0.0055, 0.94], ["O", 0.646, 0.8126, 0.6545], ["O", 0.6911, 0.6062, 0.7179], ["O", 0.7213, 0.2424, 0.7077], ["O", 0.873, 0.6172, 0.7522], ["O", 0.0272, 0.3761, 0.7055], ["Ti", 0.8316, 0.3348, 0.9314], ["O", 0.2774, 0.5611, 0.7181], ["Ti", 0.2129, 0.6698, 0.7381], ["Ti", 0.1577, 0.9999, 0.9423], ["Ti", 0.3416, 0.3359, 0.7478], ["Ti", 0.5589, 0.1153, 0.6842], ["O", 0.7536, 0.2618, 0.8082], ["O", 0.5076, 0.9506, 0.8537], ["O", 0.6035, 0.9769, 0.7025], ["O", 0.9563, 0.8863, 0.7597], ["O", 0.3816, 0.9412, 0.9115], ["Ti", 0.2332, 0.9662, 0.726], ["Ti", 0.4455, 0.0408, 0.8775], ["O", 0.4969, 0.9731, 0.6549], ["O", 0.8241, 0.6919, 0.9603], ["O", 0.6639, 0.8434, 0.9609], ["O", 0.3066, 0.4355, 0.8313], ["Ti", 0.1911, 0.5277, 0.6811], ["O", 0.5242, 0.6985, 0.7015], ["O", 0.2374, 0.0953, 0.7516], ["O", 0.0843, 0.5638, 0.7672], ["O", 0.1036, 0.8615, 0.8029], ["O", 0.2218, 0.3929, 0.661], ["O", 0.3072, 0.78, 0.8162], ["O", 0.337, 0.6833, 0.659], ["O", 0.163, 0.6359, 0.9167], ["Ti", 0.5116, 0.1551, 0.94], ["O", 0.2077, 0.2716, 0.7143], ["O", 0.974, 0.3424, 0.9104], ["O", 0.5241, 0.5304, 0.9591], ["O", 0.9544, 0.9209, 0.8597], ["O", 0.731, 0.687, 0.79], ["Ti", 0.1501, 0.4609, 0.9246], ["O", 0.3918, 0.0448, 0.7045], ["Ti", 0.994, 0.6998, 0.6837], ["Ti", 0.3525, 0.3354, 0.6824], ["Ti", 0.0954, 0.0236, 0.7816], ["O", 0.7588, 0.4199, 0.9048], ["O", 0.9956, 0.0384, 0.6584], ["Ti", 0.0097, 0.682, 0.7795], ["O", 0.9317, 0.5515, 0.8075], ["O", 0.3439, 0.7064, 0.9606], ["O", 0.6677, 0.8289, 0.7496], ["O", 0.9425, 0.4587, 0.9591], ["O", 0.9014, 0.2827, 0.7588], ["O", 0.5226, 0.4334, 0.8618], ["O", 0.8311, 0.2107, 0.6565], ["Dy", 0.6895, 0.4105, 0.7311], ["Ti", 0.1781, 0.2939, 0.8043], ["O", 0.5983, 0.1763, 0.7551], ["Ti", 0.6728, 0.6825, 0.9429], ["Ti", 0.0464, 0.2752, 0.7382], ["O", 0.8598, 0.5073, 0.6937], ["O", 0.8088, 0.8477, 0.6994], ["O", 0.6055, 0.2097, 0.8579]]}, "structure_after_r2scan": {"lattice_angstrom": [[9.567, 5.524, 0.0], [-9.567, 5.524, 0.0], [0.0, 0.0, 45.411]], "sites_fractional": [["Ga", 0.0051, 0.4992, 0.6169], ["Ga", 0.1616, 0.8287, 0.6159], ["Ga", 0.9996, 0.0035, 0.6186], ["Ga", 0.1724, 0.3377, 0.62], ["Ga", 0.335, 0.6682, 0.6173], ["Ga", 0.3325, 0.1686, 0.6187], ["Ga", 0.5032, 0.4999, 0.6195], ["Ga", 0.6673, 0.8319, 0.6144], ["Ga", 0.5004, 0.998, 0.6152], ["Ga", 0.6597, 0.3225, 0.62], ["Ga", 0.8349, 0.6673, 0.6188], ["Ga", 0.8338, 0.1688, 0.6176], ["N", 0.1691, 0.6658, 0.6025], ["N", 0.3304, 0.9997, 0.6049], ["N", 0.1673, 0.1698, 0.6045], ["N", 0.3383, 0.5022, 0.6044], ["N", 0.4993, 0.831, 0.602], ["N", 0.5003, 0.333, 0.6044], ["N", 0.6678, 0.6631, 0.6035], ["N", 0.8333, 0.0018, 0.6037], ["N", 0.6662, 0.1647, 0.6025], ["N", 0.8319, 0.4953, 0.6062], ["N", 0.9971, 0.8358, 0.6035], ["N", 0.0054, 0.3323, 0.6036], ["Ga", 0.1673, 0.6662, 0.5601], ["Ga", 0.3327, 0.0006, 0.5609], ["Ga", 0.1667, 0.1677, 0.5613], ["Ga", 0.3341, 0.5, 0.5613], ["Ga", 0.4993, 0.8325, 0.5598], ["Ga", 0.5004, 0.3337, 0.5613], ["Ga", 0.6665, 0.665, 0.5607], ["Ga", 0.834, 0.0011, 0.5607], ["Ga", 0.6672, 0.1672, 0.5603], ["Ga", 0.8325, 0.4989, 0.5618], ["Ga", 0.9987, 0.8338, 0.5607], ["Ga", 0.0015, 0.333, 0.5609], ["N", 0.0, 0.5, 0.5466], ["N", 0.1667, 0.8333, 0.5466], ["N", 0.0, 0.0, 0.5466], ["N", 0.1667, 0.3333, 0.5466], ["N", 0.3333, 0.6667, 0.5466], ["N", 0.3333, 0.1667, 0.5466], ["N", 0.5, 0.5, 0.5466], ["N", 0.6667, 0.8333, 0.5466], ["N", 0.5, 0.0, 0.5466], ["N", 0.6667, 0.3333, 0.5466], ["N", 0.8333, 0.6667, 0.5466], ["N", 0.8333, 0.1667, 0.5466], ["Ga", 0.0, 0.5, 0.5035], ["Ga", 0.1667, 0.8333, 0.5035], ["Ga", 0.0, 0.0, 0.5035], ["Ga", 0.1667, 0.3333, 0.5035], ["Ga", 0.3333, 0.6667, 0.5035], ["Ga", 0.3333, 0.1667, 0.5035], ["Ga", 0.5, 0.5, 0.5035], ["Ga", 0.6667, 0.8333, 0.5035], ["Ga", 0.5, 0.0, 0.5035], ["Ga", 0.6667, 0.3333, 0.5035], ["Ga", 0.8333, 0.6667, 0.5035], ["Ga", 0.8333, 0.1667, 0.5035], ["N", 0.1667, 0.6667, 0.4894], ["N", 0.3333, 1.0, 0.4894], ["N", 0.1667, 0.1667, 0.4894], ["N", 0.3333, 0.5, 0.4894], ["N", 0.5, 0.8333, 0.4894], ["N", 0.5, 0.3333, 0.4894], ["N", 0.6667, 0.6667, 0.4894], ["N", 0.8333, 1.0, 0.4894], ["N", 0.6667, 0.1667, 0.4894], ["N", 0.8333, 0.5, 0.4894], ["N", 0.0, 0.8333, 0.4894], ["N", 1.0, 0.3333, 0.4894], ["Ga", 0.1667, 0.6667, 0.4463], ["Ga", 0.3333, 1.0, 0.4463], ["Ga", 0.1667, 0.1667, 0.4463], ["Ga", 0.3333, 0.5, 0.4463], ["Ga", 0.5, 0.8333, 0.4463], ["Ga", 0.5, 0.3333, 0.4463], ["Ga", 0.6667, 0.6667, 0.4463], ["Ga", 0.8333, 1.0, 0.4463], ["Ga", 0.6667, 0.1667, 0.4463], ["Ga", 0.8333, 0.5, 0.4463], ["Ga", 0.0, 0.8333, 0.4463], ["Ga", 1.0, 0.3333, 0.4463], ["N", 0.0, 0.5, 0.4322], ["N", 0.1667, 0.8333, 0.4322], ["N", 0.0, 0.0, 0.4322], ["N", 0.1667, 0.3333, 0.4322], ["N", 0.3333, 0.6667, 0.4322], ["N", 0.3333, 0.1667, 0.4322], ["N", 0.5, 0.5, 0.4322], ["N", 0.6667, 0.8333, 0.4322], ["N", 0.5, 0.0, 0.4322], ["N", 0.6667, 0.3333, 0.4322], ["N", 0.8333, 0.6667, 0.4322], ["N", 0.8333, 0.1667, 0.4322], ["Ga", 0.0, 0.5, 0.3891], ["Ga", 0.1667, 0.8333, 0.3891], ["Ga", 0.0, 0.0, 0.3891], ["Ga", 0.1667, 0.3333, 0.3891], ["Ga", 0.3333, 0.6667, 0.3891], ["Ga", 0.3333, 0.1667, 0.3891], ["Ga", 0.5, 0.5, 0.3891], ["Ga", 0.6667, 0.8333, 0.3891], ["Ga", 0.5, 0.0, 0.3891], ["Ga", 0.6667, 0.3333, 0.3891], ["Ga", 0.8333, 0.6667, 0.3891], ["Ga", 0.8333, 0.1667, 0.3891], ["N", 0.1667, 0.6667, 0.375], ["N", 0.3333, 1.0, 0.375], ["N", 0.1667, 0.1667, 0.375], ["N", 0.3333, 0.5, 0.375], ["N", 0.5, 0.8333, 0.375], ["N", 0.5, 0.3333, 0.375], ["N", 0.6667, 0.6667, 0.375], ["N", 0.8333, 1.0, 0.375], ["N", 0.6667, 0.1667, 0.375], ["N", 0.8333, 0.5, 0.375], ["N", 0.0, 0.8333, 0.375], ["N", 1.0, 0.3333, 0.375], ["H", 0.3333, 1.0, 0.3525], ["H", 0.1667, 0.1667, 0.3525], ["H", 0.3333, 0.5, 0.3525], ["H", 0.5, 0.8333, 0.3525], ["H", 0.6667, 0.6667, 0.3525], ["H", 0.6667, 0.1667, 0.3525], ["H", 0.8333, 0.5, 0.3525], ["H", 0.0, 0.8333, 0.3525], ["H", 1.0, 0.3333, 0.3525], ["Ga", 0.9925, 0.4942, 0.9983], ["Ga", 0.1654, 0.8307, 0.0013], ["Ga", 0.0013, 0.002, 0.0004], ["Ga", 0.1681, 0.3399, 0.9977], ["Ga", 0.3351, 0.6675, 0.0004], ["Ga", 0.3344, 0.1662, 0.9999], ["Ga", 0.502, 0.5033, 0.9987], ["Ga", 0.6657, 0.8336, 0.0017], ["Ga", 0.5017, 0.9993, 0.0026], ["Ga", 0.666, 0.3331, 0.0006], ["Ga", 0.8329, 0.6696, 0.9995], ["Ga", 0.8349, 0.1687, 0.0002], ["N", 0.1621, 0.6616, 0.013], ["N", 0.3327, 0.9988, 0.0146], ["N", 0.1701, 0.1726, 0.0129], ["N", 0.3352, 0.5018, 0.0136], ["N", 0.4996, 0.8331, 0.0155], ["N", 0.4989, 0.3338, 0.0133], ["N", 0.667, 0.6683, 0.015], ["N", 0.8351, 0.0019, 0.014], ["N", 0.6686, 0.1682, 0.0151], ["N", 0.831, 0.5012, 0.0136], ["N", 0.0015, 0.8348, 0.0144], ["N", 0.0004, 0.3337, 0.0138], ["Ga", 0.1656, 0.6653, 0.0567], ["Ga", 0.3331, 0.0, 0.0575], ["Ga", 0.1675, 0.1685, 0.0564], ["Ga", 0.3337, 0.4999, 0.0566], ["Ga", 0.4999, 0.8329, 0.0579], ["Ga", 0.4998, 0.3339, 0.0567], ["Ga", 0.6666, 0.6665, 0.0572], ["Ga", 0.8337, 0.0005, 0.0571], ["Ga", 0.6675, 0.1673, 0.0576], ["Ga", 0.8333, 0.5006, 0.0567], ["Ga", 0.9996, 0.8332, 0.0572], ["Ga", 0.0005, 0.3336, 0.0567], ["N", 0.0, 0.5, 0.0713], ["N", 0.1667, 0.8333, 0.0713], ["N", 0.0, 0.0, 0.0713], ["N", 0.1667, 0.3333, 0.0713], ["N", 0.3333, 0.6667, 0.0713], ["N", 0.3333, 0.1667, 0.0713], ["N", 0.5, 0.5, 0.0713], ["N", 0.6667, 0.8333, 0.0713], ["N", 0.5, 0.0, 0.0713], ["N", 0.6667, 0.3333, 0.0713], ["N", 0.8333, 0.6667, 0.0713], ["N", 0.8333, 0.1667, 0.0713], ["Ga", 0.0, 0.5, 0.1144], ["Ga", 0.1667, 0.8333, 0.1144], ["Ga", 0.0, 0.0, 0.1144], ["Ga", 0.1667, 0.3333, 0.1144], ["Ga", 0.3333, 0.6667, 0.1144], ["Ga", 0.3333, 0.1667, 0.1144], ["Ga", 0.5, 0.5, 0.1144], ["Ga", 0.6667, 0.8333, 0.1144], ["Ga", 0.5, 0.0, 0.1144], ["Ga", 0.6667, 0.3333, 0.1144], ["Ga", 0.8333, 0.6667, 0.1144], ["Ga", 0.8333, 0.1667, 0.1144], ["N", 0.1667, 0.6667, 0.1285], ["N", 0.3333, 1.0, 0.1285], ["N", 0.1667, 0.1667, 0.1285], ["N", 0.3333, 0.5, 0.1285], ["N", 0.5, 0.8333, 0.1285], ["N", 0.5, 0.3333, 0.1285], ["N", 0.6667, 0.6667, 0.1285], ["N", 0.8333, 1.0, 0.1285], ["N", 0.6667, 0.1667, 0.1285], ["N", 0.8333, 0.5, 0.1285], ["N", 0.0, 0.8333, 0.1285], ["N", 1.0, 0.3333, 0.1285], ["Ga", 0.1667, 0.6667, 0.1716], ["Ga", 0.3333, 1.0, 0.1716], ["Ga", 0.1667, 0.1667, 0.1716], ["Ga", 0.3333, 0.5, 0.1716], ["Ga", 0.5, 0.8333, 0.1716], ["Ga", 0.5, 0.3333, 0.1716], ["Ga", 0.6667, 0.6667, 0.1716], ["Ga", 0.8333, 1.0, 0.1716], ["Ga", 0.6667, 0.1667, 0.1716], ["Ga", 0.8333, 0.5, 0.1716], ["Ga", 0.0, 0.8333, 0.1716], ["Ga", 1.0, 0.3333, 0.1716], ["N", 0.0, 0.5, 0.1857], ["N", 0.1667, 0.8333, 0.1857], ["N", 0.0, 0.0, 0.1857], ["N", 0.1667, 0.3333, 0.1857], ["N", 0.3333, 0.6667, 0.1857], ["N", 0.3333, 0.1667, 0.1857], ["N", 0.5, 0.5, 0.1857], ["N", 0.6667, 0.8333, 0.1857], ["N", 0.5, 0.0, 0.1857], ["N", 0.6667, 0.3333, 0.1857], ["N", 0.8333, 0.6667, 0.1857], ["N", 0.8333, 0.1667, 0.1857], ["Ga", 0.0, 0.5, 0.2288], ["Ga", 0.1667, 0.8333, 0.2288], ["Ga", 0.0, 0.0, 0.2288], ["Ga", 0.1667, 0.3333, 0.2288], ["Ga", 0.3333, 0.6667, 0.2288], ["Ga", 0.3333, 0.1667, 0.2288], ["Ga", 0.5, 0.5, 0.2288], ["Ga", 0.6667, 0.8333, 0.2288], ["Ga", 0.5, 0.0, 0.2288], ["Ga", 0.6667, 0.3333, 0.2288], ["Ga", 0.8333, 0.6667, 0.2288], ["Ga", 0.8333, 0.1667, 0.2288], ["N", 0.1667, 0.6667, 0.2429], ["N", 0.3333, 1.0, 0.2429], ["N", 0.1667, 0.1667, 0.2429], ["N", 0.3333, 0.5, 0.2429], ["N", 0.5, 0.8333, 0.2429], ["N", 0.5, 0.3333, 0.2429], ["N", 0.6667, 0.6667, 0.2429], ["N", 0.8333, 1.0, 0.2429], ["N", 0.6667, 0.1667, 0.2429], ["N", 0.8333, 0.5, 0.2429], ["N", 0.0, 0.8333, 0.2429], ["N", 1.0, 0.3333, 0.2429], ["H", 0.3333, 1.0, 0.2653], ["H", 0.1667, 0.1667, 0.2653], ["H", 0.3333, 0.5, 0.2653], ["H", 0.5, 0.8333, 0.2653], ["H", 0.6667, 0.6667, 0.2653], ["H", 0.6667, 0.1667, 0.2653], ["H", 0.8333, 0.5, 0.2653], ["H", 0.0, 0.8333, 0.2653], ["H", 1.0, 0.3333, 0.2653], ["O", 0.6209, 0.3914, 0.7808], ["O", 0.6547, 0.1397, 0.9172], ["O", 0.1491, 0.9875, 0.9046], ["Ti", 0.2838, 0.9133, 0.8185], ["Dy", 0.5279, 0.5183, 0.8059], ["Ti", 0.1379, 0.0294, 0.8643], ["O", 0.5147, 0.4952, 0.6614], ["O", 0.4572, 0.664, 0.7877], ["Ti", 0.5884, 0.2221, 0.7904], ["O", 0.0338, 0.4865, 0.6568], ["O", 0.4032, 0.7891, 0.7444], ["O", 0.1516, 0.1048, 0.8201], ["Ti", 0.4922, 0.6871, 0.7448], ["Ti", 0.4978, 0.7928, 0.816], ["O", 0.0301, 0.0115, 0.9603], ["O", 0.0513, 0.3412, 0.8146], ["O", 0.6093, 0.2559, 0.6583], ["Ti", 0.6924, 0.0886, 0.8343], ["O", 0.0431, 0.138, 0.7754], ["O", 0.1716, 0.3798, 0.9584], ["O", 0.4669, 0.1964, 0.9016], ["O", 0.4826, 0.5123, 0.7523], ["O", 0.0984, 0.7653, 0.6531], ["O", 0.8135, 0.0596, 0.8493], ["Ti", 0.6137, 0.3353, 0.8805], ["O", 0.2053, 0.3738, 0.7642], ["O", 0.3386, 0.1315, 0.9584], ["Dy", 0.7495, 0.842, 0.8709], ["Ti", 0.5214, 0.8231, 0.6771], ["Ti", 0.8795, 0.3419, 0.683], ["O", 0.465, 0.3265, 0.7148], ["O", 0.8235, 0.6707, 0.6597], ["O", 0.1826, 0.8113, 0.7508], ["Ti", 0.3432, 0.3932, 0.8694], ["O", 0.2876, 0.9788, 0.8572], ["O", 0.8237, 0.163, 0.9591], ["Ti", 0.275, 0.7732, 0.9361], ["Ti", 0.7857, 0.7281, 0.7546], ["Ti", 0.9705, 0.9884, 0.6962], ["O", 0.4188, 0.0718, 0.8031], ["O", 0.6432, 0.2966, 0.9601], ["O", 0.7457, 0.9614, 0.9082], ["Ti", 0.9482, 0.3859, 0.7938], ["O", 0.6291, 0.9666, 0.8003], ["Dy", 0.7179, 0.0509, 0.7457], ["O", 0.0716, 0.8844, 0.7027], ["O", 0.9256, 0.0951, 0.7222], ["O", 0.5736, 0.7161, 0.8394], ["O", 0.2132, 0.217, 0.8737], ["O", 0.2923, 0.471, 0.8985], ["O", 0.3218, 0.1932, 0.659], ["O", 0.1717, 0.8379, 0.959], ["O", 0.1417, 0.6672, 0.7019], ["Ti", 0.6716, 0.6622, 0.6832], ["O", 0.6802, 0.6787, 0.9042], ["O", 0.5133, 0.0006, 0.9617], ["O", 0.3534, 0.2998, 0.7883], ["Ti", 0.6897, 0.006, 0.9391], ["O", 0.6464, 0.8059, 0.6545], ["O", 0.6971, 0.6002, 0.7175], ["O", 0.7249, 0.2364, 0.7078], ["O", 0.8753, 0.607, 0.7526], ["O", 0.0301, 0.3678, 0.7052], ["Ti", 0.8366, 0.3307, 0.9315], ["O", 0.2791, 0.5527, 0.718], ["Ti", 0.2166, 0.6624, 0.738], ["Ti", 0.1614, 0.9941, 0.9427], ["Ti", 0.3481, 0.3299, 0.748], ["Ti", 0.5631, 0.1106, 0.6842], ["O", 0.7607, 0.2516, 0.8078], ["O", 0.5253, 0.9415, 0.8548], ["O", 0.6065, 0.9718, 0.7028], ["O", 0.9597, 0.877, 0.7596], ["O", 0.389, 0.9242, 0.9109], ["Ti", 0.2352, 0.9576, 0.7257], ["Ti", 0.4568, 0.0291, 0.8778], ["O", 0.5009, 0.9679, 0.655], ["O", 0.8256, 0.691, 0.96], ["O", 0.6633, 0.8401, 0.9608], ["O", 0.3123, 0.4261, 0.8317], ["Ti", 0.1929, 0.522, 0.6812], ["O", 0.5279, 0.6929, 0.7017], ["O", 0.2395, 0.0859, 0.7513], ["O", 0.0884, 0.555, 0.7671], ["O", 0.1084, 0.851, 0.8027], ["O", 0.2232, 0.3871, 0.6609], ["O", 0.317, 0.7738, 0.8171], ["O", 0.3386, 0.6778, 0.6591], ["O", 0.1633, 0.6233, 0.9162], ["Ti", 0.515, 0.1482, 0.9404], ["O", 0.2146, 0.2694, 0.7144], ["O", 0.9763, 0.3334, 0.9105], ["O", 0.5248, 0.5287, 0.9591], ["O", 0.9649, 0.9066, 0.8599], ["O", 0.7353, 0.6796, 0.7903], ["Ti", 0.1538, 0.4502, 0.9241], ["O", 0.3942, 0.0369, 0.7044], ["Ti", 0.9953, 0.6921, 0.6838], ["Ti", 0.357, 0.3312, 0.6824], ["Ti", 0.0987, 0.0138, 0.7817], ["O", 0.7622, 0.4107, 0.9041], ["O", 0.9998, 0.0315, 0.6584], ["Ti", 0.013, 0.6717, 0.7799], ["O", 0.9361, 0.5413, 0.8078], ["O", 0.3437, 0.6999, 0.9606], ["O", 0.6735, 0.8223, 0.7496], ["O", 0.9451, 0.456, 0.9589], ["O", 0.9078, 0.2755, 0.7585], ["O", 0.527, 0.4205, 0.8608], ["O", 0.8311, 0.2016, 0.6568], ["Dy", 0.6923, 0.4028, 0.7314], ["Ti", 0.1836, 0.2838, 0.8045], ["O", 0.6056, 0.1699, 0.7555], ["Ti", 0.6732, 0.6804, 0.9428], ["Ti", 0.054, 0.2696, 0.7379], ["O", 0.863, 0.5005, 0.6943], ["O", 0.8099, 0.8418, 0.6987], ["O", 0.6122, 0.1988, 0.8568]]}, "definitions": "The barrier for holes is the channel's valence edge less the insulator's, and that for electrons is the insulator's conduction edge less the channel's. By our own rule, the glass's valence edge passes over one filled level for every 20 anions, which in oxides usually puts it 0.2 to 0.7 eV under the highest, and with nitrogen can put it further. Its conduction edge passes over up to as many empty levels that are spread over fewer than ten atoms.", "run_times": ["r²SCAN and HSE06 on the channel's crystal in our DFT code (4 atoms): 11 s on 16 vCPUs (Intel Xeon).", "melt, quench and vibrations of the glass with PET-MAD, 6 runs (106 atoms): 1,213 to 2,264 s each on 4 vCPUs (AMD EPYC, Intel Xeon).", "r²SCAN relaxation of the glass in our DFT code, 6 runs (106 atoms): 212 to 437 s each on 16 vCPUs (AMD EPYC, Intel Xeon).", "levels of the glass in our DFT code, once with HSE06 and twice with dielectric-dependent PBE0, 6 runs (106 atoms): 451 to 888 s each on 16 vCPUs (AMD EPYC, Intel Xeon).", "melt and quench of the insulator on the channel with PET-MAD, 10 runs (286 atoms): 1,099 to 1,858 s each on 16 vCPUs (AMD EPYC).", "r²SCAN relaxation of the stack in our DFT code, 10 runs (376 atoms): 395 to 1,068 s each on 16 vCPUs (AMD EPYC, Intel Xeon)."]}